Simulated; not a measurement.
{"formula": "Ba5Ga6", "space_group": "Cmmm", "property": "relaxed structure and formation energy", "method": {"name": "r²SCAN", "program": "dft", "known_error": "On alloys and other crystals with few anions or none in our tests, it missed measured formation enthalpies by 0.05 eV per atom and volumes by 1.5% on average. Its competing phases and elements may have used any of our builds. Put on one zero, their energies agreed within 0.13 meV per atom in nine of ten, but about one magnetic run in fifty ended in another state."}, "notes": ["A learned potential took the relaxation's first steps, and DFT finished it. No distortion of lower symmetry was looked for, except any that an order of spins or orbitals brings, so the crystal may be unstable against one.", "The hull is built from a list of measured and predicted phases of these elements, in the same method. Most of those were relaxed by a learned potential and then loosely by DFT, which in a few left the potential's cell as it was.", "The states at the Fermi level are averaged over about 0.1 eV.", "A label such as Ba1 counts that element's sites, in the structure's order.", "The formation energy is relative to bcc Ba and α-Ga."], "caution": "Some of these results are doubtful; see the notes after them.", "values": {"formation_energy_eV_per_atom": -0.481, "energy_above_hull_meV_per_atom": 34, "cohesive_energy_eV_per_atom": 2.96, "band_gap_eV": 0.0, "states_at_fermi_level_per_eV_per_atom": 0.44, "unenhanced_sommerfeld_coefficient_mJ_per_K2_per_mol_of_atoms": 1.04, "density_g_per_cm3": 4.92, "volume_Å3_per_atom": 33.88, "magnetic_order": "antiferromagnetic", "kind_of_order_is_decided_in_this_method": false, "net_moment_μB_per_formula_unit": 0.0, "dimensions_of_bonding": 3, "is_polar": false, "nearest_neighbours_Å": {"Ga–Ga": 2.58, "Ba–Ga": 3.49}, "neighbours": {"Ba1": "12 Ga (8 at 3.58 and 4 at 3.64 Å) and 6 Ba (4 at 4.35 and 2 at 4.46 Å)", "Ba2": "7 Ga (2 at 3.49, 4 at 3.51 and 1 at 3.96 Å) and 8 Ba (2 at 4.35, 4 at 4.38 and 2 at 4.46 Å)", "Ba3": "7 Ga (4 at 3.52, 2 at 3.55 and 1 at 3.92 Å) and 8 Ba (2 at 4.28, 4 at 4.38 and 2 at 4.46 Å)", "Ga1": "2 Ga at 2.64 Å (115° apart) and 7 Ba (4 at 3.52, 2 at 3.55 and 1 at 3.96 Å)", "Ga2": "2 Ga at 2.61 Å (117° apart) and 7 Ba (4 at 3.51, 2 at 3.64 and 1 at 3.92 Å)", "Ga3": "3 Ga (1 at 2.58 and 2 at 2.61 Å) and 6 Ba (2 at 3.49 and 4 at 3.58 Å)"}, "lowest_mixture_of_other_formulas": [{"formula": "Ba8Ga7", "space_group": "P2_13", "share_of_atoms": 0.606, "formation_energy_eV_per_atom": -0.468, "structure_is_from": "the Materials Project"}, {"formula": "BaGa2", "space_group": "P6/mmm", "share_of_atoms": 0.394, "formation_energy_eV_per_atom": -0.577, "structure_is_from": "the Materials Project"}], "energy_above_that_mixture_meV_per_atom": 30}, "structure": {"cell": {"a": 4.46, "b": 33.593, "c": 4.974}, "sites": [["Ba", "2a", 0, 0, 0], ["Ba", "4i", 0, 0.3889, 0], ["Ba", "4j", 0, 0.1956, 0.5], ["Ga", "4i", 0, 0.271, 0], ["Ga", "4j", 0, 0.079, 0.5], ["Ga", "4j", 0, 0.4616, 0.5]], "relaxed_in": "r²SCAN", "before_relaxation": {"source": "a calculated one from the Alexandria database", "space_group": "Cmmm", "cell": {"a": 4.528, "b": 32.295, "c": 5.145}, "sites": [["Ba", "2a", 0, 0, 0], ["Ba", "4i", 0, 0.3862, 0], ["Ba", "4j", 0, 0.1955, 0.5], ["Ga", "4i", 0, 0.27, 0], ["Ga", "4j", 0, 0.0811, 0.5], ["Ga", "4j", 0, 0.4595, 0.5]]}}, "notes_on_the_results": {"notes": ["Its moments are too faint for the states to be ranked, so the kind of order isn't decided.", "The crystal lies 34 meV per atom above another structure of this formula, one from the Materials Project in space group P6_3/mcm. That structure has a formation energy of −0.515 eV per atom and 34.5 Å³ per atom, and is listed with 22 atoms in its primitive cell. On its own mesh of k-points, that structure's gap is zero in r²SCAN.", "Only some starts reach its moments, and DFT often gives such a metal moments that the real one lacks, so this one's may not be real."]}, "run_times": {"relaxation_and_ground_state": ["The learned potential PET-MAD, first guess at the structure, which DFT may not use (11 atoms): 16 s on 4 vCPUs (AMD EPYC).", "r²SCAN single point, 2 runs (11 atoms): 10 s (120 k-points, light settings) and 20 s (30 k-points, spin-polarised) on 4 vCPUs (AMD EPYC).", "r²SCAN single point, 17 runs: from 7 s (11 atoms, 120 k-points, spin-polarised, light settings) to 43 s (22 atoms, 100 k-points, spin-polarised, light settings) on 16 vCPUs, summing to 6.5 min.", "r²SCAN relaxation, 4 runs (11 atoms, spin-polarised): from 33 s (120 k-points, 7 steps) to 64 s (400 k-points, 3 steps) on 16 vCPUs, summing to 3.0 min.", "r²SCAN single point with band energies (11 atoms, 400 k-points, bands at 150 k-points, spin-polarised): 78 s on 16 vCPUs (AMD EPYC).", "Together these used 2.9 vCPU-hours."]}}